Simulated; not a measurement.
{"formula": "InGa3As4", "space_group": "P-43m", "property": "point defect", "of": {"defect": "As on Ga's site"}, "method": {"name": "HSE06 supercell at one k-point, with the atoms held where r²SCAN+rVV10 left them after a search in PBEsol, and corrected for its size", "program": "VASP 6.6.1, with our DFT code for the band gap and the permittivities, our DFT code for the step to the valence-band top, and pydefect 0.10.1 for the correction", "known_error": "This sort of defect wasn't checked systematically, but donors' levels deeper than 0.1 eV were 0.3 eV from measured ones on average, and anion vacancies' 0.5 eV. Any check of this hybrid's levels against measurement, here or in the notes, used r²SCAN's step from the supercell's highest filled level to the valence-band top. None was repeated with the hybrid's own step, which is used here. That step is calculated in our DFT code, and is taken to be the same in VASP."}, "notes": ["Charges from +2 to −2 were calculated, in a supercell of 48 atoms whose images lie 10.0 Å apart. There, at one mean-value k-point, away from Γ, VASP relaxed 13 defect structures with PBEsol, and then, with r²SCAN+rVV10, the best at each charge that the defect held. A relaxation stops, often at its first step in the second functional, once it is predicted to gain under 4 meV more in the first or 8 meV in the second, and that gain is counted. One that runs out of steps may have up to 50 meV left. The size correction (after Kumagai and Oba) uses a static permittivity of 14.3.", "Only the nearest neighbours are listed, so longer bonds may be left out."], "caution": "The crystal's structure or ground state is in some doubt; see the notes after the results.", "structure": {"cell": {"a": 5.757}, "sites": [["In", "1a", 0, 0, 0], ["Ga", "3c", 0, 0.5, 0.5], ["As", "4e", 0.2596, 0.2596, 0.2596]], "relaxed_in": "r²SCAN+rVV10", "starting_structure": "an ordered model of a disordered alloy, made by putting other elements into a structure from the Materials Project or the Crystallography Open Database and relaxing it with the learned potential PET-OMat"}, "values": {"host_band_gap_eV": 1.0, "stable_charges": [2, 1, 0], "transition_levels": [{"charges": "+2/+1", "above_valence_band_eV": 0.44, "below_conduction_band_eV": 0.55}, {"charges": "+1/0", "above_valence_band_eV": 0.79, "below_conduction_band_eV": 0.21}]}, "ground_state": {"method": "r²SCAN+rVV10", "program": "our DFT code", "energy_above_hull_meV_per_atom": 20, "magnetic_order": "none"}, "notes_on_the_results": {"notes": ["VASP then ran HSE06 on three of the defect's structures and on the perfect cell, with the atoms held. Those are the states that were stable in r²SCAN or might become so, and the hybrid hasn't tested any other charge. The valence-band top is the perfect cell's highest level, moved by HSE06's own step from its k-point to the true top, and the gap of 1.0 eV is HSE06's by our DFT code. The step from the perfect cell's highest filled level to the valence-band top is 0.69 eV, by two HSE06 runs in our DFT code on r²SCAN+rVV10's structures: the perfect supercell at its one k-point, and the crystal's own cell on a k-mesh. Having only one k-point shifts that level, usually downwards through the exact exchange, and counting the step from it cancels that error.", "As the Fermi level rises through the gap, the defect's charge goes from +2 to +1, then 0. (+2/+1) lies 0.44 eV above the valence-band top and 0.55 eV below the conduction-band bottom. (+1/0) lies 0.79 eV above the valence-band top and 0.21 eV below the conduction-band bottom. No negative state was found to be stable in the gap.", "Counting from the valence-band top, the study from r²SCAN+rVV10's energies, in the same gap, has (+2/+1) at 0.29 eV; (+1/0) at 0.67 eV.", "At a charge of +2, it has 4 As at 2.48 Å, where Ga had 4 As at 2.46 Å. At a charge of +1, with one unpaired electron and 78% of the atoms' spin on five As, it has 4 As at 2.54 Å, where Ga had 4 As at 2.46 Å. At a charge of 0, it has 4 As at 2.59 to 2.61 Å, where Ga had 4 As at 2.46 Å.", "The remaining notes are on the crystal's structure and ground state.", "At its size, the gap in r²SCAN+rVV10 is typically 20 to 40% too narrow, by our tests, and can be under half the real one."]}, "run_times": {"this_property": ["Our DFT code, r²SCAN single point, 2 runs (8 atoms): 5 s (54 k-points) and 7 s (256 k-points) on 4 vCPUs (AMD EPYC).", "Our DFT code, r²SCAN single point with band energies, 3 runs (8 atoms): from 5 s (128 k-points, bands at 2 k-points) to 11 s (128 k-points, bands at 48 k-points) on 4 vCPUs (AMD EPYC), summing to 21 s.", "Our DFT code, HSE06 single point with band energies (8 atoms, 5×5×5 k-mesh, bands at 1 k-point): 36 s on 16 vCPUs (AMD EPYC).", "Our DFT code, r²SCAN DFPT Γ-point phonons, permittivity and Born charges with their ground state (8 atoms, 256 k-points, 256-point k-mesh for the density and further k-points of its own for the field's response): 33 s on 16 vCPUs (AMD EPYC).", "pydefect, finite-size charge corrections, 15 runs: 2 to 3 s each on 4 vCPUs, summing to 34 s.", "Our DFT code, HSE06 single point of the perfect supercell for the step to the valence-band top (48 atoms, 1 k-point): 16 s on 16 vCPUs (Intel Xeon).", "Our DFT code, HSE06 single point with band edges for the step to the valence-band top (8 atoms, 125 k-points): 12 s on 16 vCPUs (Intel Xeon).", "Its runs, timed or not, include those on the perfect crystal, and the semilocal search for the defect's structures."]}}